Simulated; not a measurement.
{"formula": "RbAlThS4", "space_group": "P2_1/m", "property": "orbital make-up of the electronic states", "method": {"name": "r²SCAN+rVV10, with Löwdin's projections of the states", "program": "our DFT code", "known_error": "In our tests on 61 crystals, our DFT code and VASP agreed within 0.05 eV on a centre and 1 point on a share nine times in ten, but another choice of orbitals often changes a share by 10 to 60% of itself, and typically moves a centre by 0.1 eV, or by 0.3 for an early metal's d and 0.7 for a metal's p."}, "notes": ["Our DFT code projects the states on free atoms' orbitals, made orthogonal by Löwdin's method, and our own script averages over energy, so counts and shares are approximate.", "A shell's centre is the mean energy of the middle 80% of its filled states, over all its element's atoms, and its marks are the means around their 10% and 90% points. Its count includes its share of the bonds, so a formally empty shell has one too.", "Energies are from the valence-band top, and states are counted down to −12 eV, or −17 for Rb 4p, Al 3p, Th 6d and S 3p. A shell may have gaps between its marks, so its centre is a mean and needn't be a level. Weight in a distant band can pull a mark far out, and the centre too.", "The shares of the highest filled and the lowest empty state are means over any states that are degenerate with them. Those within 0.3 eV can differ, since a flatter band nearby can outweigh that state.", "In reality the 5f states of Th are much changed by spin–orbit coupling and by correlation, which are left out, so their figures are only a rough guide.", "The rest of the states lies in shells that aren't named, such as most elements' outer s, or in no orbital, as between the atoms. Most metals' empty p shells aren't projected on, so their neighbours' counts and shares take in part of that weight.", "The d shell of Th is wide enough to take in part of the neighbours' states, so its weight in the filled states can be too high.", "The f shell of Th is empty in the free atom, so its count is mixed in from other states, and its weight in the filled states depends much on the projection.", "r²SCAN puts the empty f levels of Th too low, so their share of the lowest empty states can be too high.", "These states are calculated without spin–orbit coupling, which would split Rb 4p, Th 5f and Th 6d.", "The remaining notes are on the crystal's structure and ground state.", "The gap in r²SCAN+rVV10 is typically 20 to 30% too narrow, by our tests."], "structure": {"cell": {"a": 6.573, "b": 6.613, "c": 8.991, "beta": 108.72}, "sites": [["Rb", "2e", 0.2349, 0.25, 0.4396], ["Al", "2e", 0.7199, 0.25, 0.8239], ["Th", "2e", 0.2664, 0.25, 0.9459], ["S", "2e", 0.9197, 0.25, 0.6685], ["S", "2e", 0.9312, 0.25, 0.075], ["S", "4f", 0.4878, 0.5069, 0.7934]], "relaxed_in": "r²SCAN+rVV10", "starting_structure": "a calculated one from the Alexandria database"}, "values": {"filled_shells": {"Rb 4p": {"electrons_per_atom": 6.0, "centre_eV": -10.05, "lower_mark_eV": -10.1, "upper_mark_eV": -10.0}, "Al 3p": {"electrons_per_atom": 1.6, "centre_eV": null, "lower_mark_eV": null, "upper_mark_eV": -2.0}, "Th 6d": {"electrons_per_atom": 2.2, "centre_eV": null, "lower_mark_eV": null, "upper_mark_eV": -1.3}, "Th 5f": {"electrons_per_atom": 0.6, "centre_eV": -1.54, "lower_mark_eV": -5.0, "upper_mark_eV": -0.6}, "S 3p": {"electrons_per_atom": 4.7, "centre_eV": -1.93, "lower_mark_eV": -3.8, "upper_mark_eV": -0.7}}, "shares_within_0.3_eV_of_the_valence_band_top_percent": {"S 3p": 93, "Th 5f": 3, "Th 6d": 2, "the rest": 3}, "shares_within_0.3_eV_of_the_conduction_band_bottom_percent": {"Th 6d": 55, "Th 5f": 22, "S 3p": 7, "Al 3p": 3, "the rest": 13}, "shares_of_the_highest_filled_state_percent": {"S 3p": 95, "Th 6d": 3, "the rest": 2}, "shares_of_the_lowest_empty_state_percent": {"Th 6d": 66, "S 3p": 8, "Th 5f": 7, "Al 3p": 2, "the rest": 17}}, "ground_state": {"method": "r²SCAN+rVV10", "program": "our DFT code", "energy_above_hull_meV_per_atom": 51, "magnetic_order": "none"}, "notes_on_the_results": {"notes": ["Part of Al 3p lies far down, among the s bands, which pull its lower mark down to −11.9 eV, and can pull its centre too, which comes out at −6.20 eV, so neither is given as a value.", "Part of Th 6d lies far down, among the s bands, which pull its lower mark down to −11.8 eV, and can pull its centre too, which comes out at −3.67 eV, so neither is given as a value.", "The highest energy at which Rb 4p holds most of the states is −9.90 eV, and the next band begins 4.75 eV above that."]}, "run_times": {"this_property": ["Our DFT code, r²SCAN+rVV10 single point with density of states (14 atoms, 48 k-points, 567-point k-mesh for the density of states): 29 s on 16 vCPUs (AMD EPYC)."]}}